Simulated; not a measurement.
{"formula": "Ti3TaO8", "space_group": "P2", "property": "surface energy and band edges", "of": {"face": "(1 1 1)", "terminations": ["O, with O at 0.36 Å and O at 0.55 Å beneath it as cut", "O, with O at 0.32 Å and O at 0.54 Å beneath it as cut"]}, "method": {"name": "r²SCAN on a slab, with HSE06 for the band edges that are marked so", "program": "dft", "known_error": "Magnets with a gap are untested, and on ten faces of other crystals ionisation energies were on average 0.8 eV too low in r²SCAN and 0.4 eV off in HSE06, and up to 1.7 and 1.1 too low."}, "notes": ["Those differ slightly, which adds to the error of any difference between the runs, and can by itself fail a check.", "The slab was started in the crystal's magnetic order, and no other was tried at the face.", "The band edges given are the crystal's own.", "The surface stress is rough: in our test on one face of a metal, it went from 0.8 to 1.9 N/m with the mesh and the thickness.", "The cut breaks 11.2 Ti–O (1.90 to 2.07 Å) and 2.2 Ta–O (1.95 Å) bonds per nm², for the two new faces together.", "The slab's two sides differ, so its energy and stress are their means, and any pair of numbers is in the order of the terminations.", "The slab's atoms weren't shaken in DFT, so any distortion that orders the orbitals at the face may have been missed. In our tests with a U on six faces whose ions have a choice of orbitals, shaking lowered two surface energies, by 12 and 23%.", "The slab is bare and stoichiometric. A learned potential (PET-OMat) chose its cut and starting positions, from which r²SCAN relaxed it, with its middle held. A reconstruction may have been missed.", "The values leave out spin–orbit coupling.", "The remaining notes are on the crystal's structure and ground state.", "r²SCAN can choose the wrong magnetic order, or give one to a crystal that really has none."], "caution": "Some of these results are doubtful; see the notes after them.", "structure": {"cell": {"a": 4.617, "b": 5.564, "c": 4.988, "beta": 90.76}, "sites": [["Ti", "1a", 0, 0, 0], ["Ti", "1b", 0, 0.6887, 0.5], ["Ti", "1c", 0.5, 0.526, 0], ["Ta", "1d", 0.5, 0.1855, 0.5], ["O", "2e", 0.2294, 0.9699, 0.6635], ["O", "2e", 0.2327, 0.7263, 0.1651], ["O", "2e", 0.2714, 0.2283, 0.167], ["O", "2e", 0.2755, 0.4697, 0.6683]], "relaxed_in": "r²SCAN", "starting_structure": "a guess, made by putting other elements into another crystal's structure, and relaxing or resizing it with learned potentials", "slab": {"atoms": 72, "thickness_A": 17.3, "surface_cell": {"a": 6.84, "b": 7.24, "gamma": 116.1}}}, "values": {"mean_surface_energy_J_per_m2": 1.07, "ionisation_energy_eV": [4.53, 4.45], "electron_affinity_eV": [4.29, 4.21], "ionisation_energy_hse06_eV": [5.41, 5.02], "electron_affinity_hse06_eV": [4.41, 4.02], "work_function_eV": [4.25, 4.17], "mean_tensile_surface_stress_averaged_over_directions_N_per_m": 1.7, "outer_atoms_move_out_from_slab_middle_A": [{"O": -0.14}, {"O": -0.07}]}, "ground_state": {"method": "r²SCAN", "program": "dft", "energy_above_hull_meV_per_atom": 7, "magnetic_order": "antiferromagnetic"}, "notes_on_the_results": {"notes": ["The slab has next to no gap. That may be because its faces have states of their own or charge passes between them, but also because its d or f electrons have filled other orbitals than in the crystal, so all its values are doubtful.", "HSE06 was run on a mesh that is coarse for a slab with no gap, so its band edges are less sure.", "HSE06 changes the step in potential across the face by 0.4 eV, far more than usual, so its band edges are less sure.", "The surface stress isn't converged with thickness: a thinner slab gives 2.0 N/m.", "In r²SCAN+U (U = 1.4 eV on Ti) the crystal has a gap of 0.46 eV. Here it's relaxed and cut without the U, which our slabs keep only for closed shells, or for magnets with a clear gap. The slab's d or f electrons may still have settled in other orbitals than the crystal's, which isn't checked directly.", "The remaining notes are on the crystal's structure and ground state.", "In its magnetic order, a distortion strains the crystal by up to 0.3% and shifts atoms by up to 0.07 Å, which is averaged out in the structure that is given.", "In r²SCAN, a gap as narrow as this crystal's is often half the real one, or less."]}, "run_times": {"this_property": ["The learned potential PET-OMat, first guess at the structure, which DFT may not use (24 atoms): 8 s on 4 vCPUs (Intel Xeon).", "The learned potential PET-OMat, screening and relaxations of candidate slabs, 4 runs: from 1.8 min (at most 96 atoms, 1 face) to 5.5 min (at most 96 atoms, 9 faces) on 16 vCPUs, summing to 15 min.", "r²SCAN single point, 17 runs (spin-polarised): from 26 s (24 atoms, 120 k-points) to 14 min (72 atoms, 64 k-points, cell with vacuum) on 16 vCPUs (AMD EPYC), summing to 59 min.", "r²SCAN single point, 3 runs (120 atoms, 64 k-points, spin-polarised, cell with vacuum): 7.6 to 12 min each on 32 vCPUs, summing to 28 min.", "r²SCAN relaxation in a fixed cell (48 atoms, 16 k-points, spin-polarised, cell with vacuum, 13 steps): 36 min on 16 vCPUs (AMD EPYC).", "r²SCAN relaxation in a fixed cell, 10 runs (spin-polarised, cell with vacuum): from 1.8 min (48 atoms, 16 k-points, 6 steps) to 13 min (120 atoms, 25 k-points, 6 steps) on 16 vCPUs (AMD EPYC), summing to 67 min.", "r²SCAN single point, 3 runs (72 atoms, 64 k-points, spin-polarised, cell with vacuum): 58 to 87 min each on 16 vCPUs (AMD EPYC), summing to 3.6 h.", "r²SCAN single point with band energies (72 atoms, 64 k-points, bands at 20 k-points, spin-polarised, cell with vacuum): 9.3 min on 16 vCPUs (AMD EPYC).", "r²SCAN single point with band energies (120 atoms, 64 k-points, bands at 20 k-points, spin-polarised, cell with vacuum): 9.7 min on 32 vCPUs (AMD EPYC).", "HSE06 single point with band energies (24 atoms, 3×3×3 k-mesh, bands at 7 k-points, spin-polarised): 1.8 min on 16 vCPUs (AMD EPYC).", "r²SCAN single point with band energies, 2 runs (24 atoms, bands at 1 k-point, spin-polarised): 13 s (3×3×3 k-mesh) and 22 s (80 k-points) on 16 vCPUs (AMD EPYC).", "r²SCAN single point with band energies (120 atoms, 64 k-points, bands at 20 k-points, spin-polarised, cell with vacuum): 12 min on 32 vCPUs (AMD EPYC).", "r²SCAN single point, 2 runs (9 k-points, spin-polarised, cell with vacuum): 45 s (48 atoms) and 64 s (72 atoms) on 16 vCPUs (AMD EPYC).", "r²SCAN single point (120 atoms, 64 k-points, spin-polarised, cell with vacuum): 7.8 min on 32 vCPUs (AMD EPYC).", "HSE06 single point, 4 runs (9 k-points, spin-polarised, cell with vacuum): from 4.6 min (48 atoms) to 17 min (72 atoms) on 16 vCPUs (AMD EPYC), summing to 42 min.", "r²SCAN relaxation in a fixed cell (120 atoms, 25 k-points, spin-polarised, cell with vacuum, 7 steps): 11 min on 16 vCPUs (AMD EPYC).", "Together these used 154 vCPU-hours.", "These runs were for 4 cuts of its faces together."]}}